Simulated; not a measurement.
{"material": "Bi on H-terminated diamond(001)", "family": "contacts to diamond", "design": {"semiconductor": "diamond", "face": "(001)", "contact": "Bi", "termination": "H"}, "name": "Bi on H-terminated diamond(001)", "semiconductor": "diamond", "semiconductor_face": "(001)", "contact": "Bi", "contact_structure": "arsenic type", "contact_space_group": "R-3m", "spin": "none, so any magnetic order is left out", "terminating_element": "H", "segregated_element": null, "method": "Periodic cells of alternating semiconductor and contact, each with two interfaces and its own orientation of the contact, which takes the strain. The learned potential PET-MAD chose each cell's endings and arrangement. Our DFT code then relaxed all but the semiconductor's middle in r²SCAN (PAW, 480 eV). The shape in which the cell was searched couldn't hold the diamond's dimers in straight rows, so after its relaxation it was doubled, its dimers were aligned, and the potential and then r²SCAN relaxed it again, on the same k-points. A barrier joins r²SCAN's Fermi level to the bulk's HSE06 band edges through the electrostatic potential in that middle, with spin–orbit coupling in the valence edge. It and the interface energy are means of the cell's two interfaces. The interface energy is against the bulk semiconductor and the strained contact, whose strain energy is the learned potential's, at the chemical potentials given, which are in the middle of any range that is left free, and against the pure element for any added atoms. That with no reservoir has each cell at the potentials that favour it least, of those that the two crystals allow. A relaxation has settled once its forces are under 0.12 eV/Å and the next step promises under 0.03 eV, or once they are under 0.35 eV/Å and two steps have gained under 0.03 eV.", "check_against_measurements": {"summary": "This method failed its comparison with measurements on such contacts. Against published hole barriers of 38 contacts on bare or terminated diamond, it was 0.62 eV off (root mean square), and 0.31 eV too high on average. The difference between two contacts or terminations was 0.66 eV off, which ties with the 0.67 eV of predicting none. Compounds and interface energies are unchecked. That comparison came before terminated faces were made to keep their order, and a rerun of most of those cases was no better. The calculated gap is 5.30 eV, against a measured 5.47 (as quoted by Baumann and Nemanich, Journal of Applied Physics 83, 2072, 1998). So these values are this method's, and aren't known to be a real contact's.", "properties": {}}, "notes": ["with one cell, the barrier is that of the arrangement found, and another search could give a different one", "every interface is clean and at 0 K; the search lets the outer 3 to 4 Å of each crystal mix, which for a reactive metal can take up most or all of the contact, as that may be only 11 Å thick", "the search is short and can miss the lowest arrangement, and the barriers have no image lowering or band bending", "the k-mesh is shifted to leave out the zone's centre, so states at a band's very edge aren't sampled; a negative barrier means that the Fermi level lies in the band, and its size is rough", "VASP supplied the band edges' small steps from the k-mesh to the true extrema, and the spin–orbit shift", "each face has one terminating atom for each of its outer atoms, and the search favoured arrangements that keep that layer on it under the contact"], "caution": "Some of these results are doubtful; see the notes after them.", "electron_barrier_eV": 4.91, "hole_barrier_eV": 0.39, "hse06_band_gap_eV": 5.3, "interface_energy_J_per_m2": 0.51, "interface_energy_with_no_reservoir_J_per_m2": 0.51, "values_are": "means over the cells", "cells_without_a_result": 0, "barrier_standard_error_eV": 0.14, "barrier_standard_error_is": "from the 0.14 eV by which such a contact's cells usually scatter", "chemical_potentials_against_the_elements_eV": {"C": 0.0, "Bi": 0.0}, "cells": [{"contact_face": "(11-23)", "contact_strains_percent": [4.2, -1.4], "area_angstrom2": 76.1, "formula": "C264H24Bi24", "electron_barrier_eV": 4.91, "hole_barrier_eV": 0.39, "interface_energy_J_per_m2": 0.51, "k_mesh": [6, 2, 1], "largest_force_eV_per_angstrom": 0.093, "relaxation_settled": true, "thickest_mixed_layer_angstrom": 0.0, "contact_atoms": 24, "contact_atoms_over_3.6_angstrom_from_the_semiconductors": 24, "structure_from_the_learned_potential": {"lattice_angstrom": [[-5.035, 0.0, 0.0], [-5.035, -15.106, 0.0], [3.015, 2.356, 36.715]], "species": ["Bi", "Bi", "Bi", "H", "H", "H", "H", "H", "H", "C", "C", "C", "C", "C", "C", "C", "C", "C", "C", "C", "C", "C", "C", "C", "C", "C", "C", "C", "C", "C", "C", "C", "C", "C", "C", "C", "C", "C", "C", "C", "C", "C", "C", "C", "C", "C", "C", "C", "C", "C", "C", "C", "C", "C", "C", "C", "C", "C", "C", "C", "C", "C", "C", "C", "C", "C", "C", "C", "C", "C", "C", "C", "C", "C", "C", "C", "C", "C", "C", "C", "C", "C", "C", "C", "C", "C", "C", "C", "C", "C", "C", "C", "C", "C", "C", "C", "C", "C", "C", "C", "C", "C", "C", "C", "C", "C", "C", "C", "C", "C", "C", "C", "C", "C", "C", "C", "C", "C", "C", "C", "C", "C", "C", "C", "C", "C", "C", "C", "C", "C", "C", "C", "C", "C", "C", "C", "C", "C", "C", "C", "C", "H", "H", "H", "H", "H", "H", "Bi", "Bi", "Bi", "Bi", "Bi", "Bi", "Bi", "Bi", "Bi", "Bi", "Bi", "Bi", "H", "H", "H", "H", "H", "H", "C", "C", "C", "C", "C", "C", "C", "C", "C", "C", "C", "C", "C", "C", "C", "C", "C", "C", "C", "C", "C", "C", "C", "C", "C", "C", "C", "C", "C", "C", "C", "C", "C", "C", "C", "C", "C", "C", "C", "C", "C", "C", "C", "C", "C", "C", "C", "C", "C", "C", "C", "C", "C", "C", "C", "C", "C", "C", "C", "C", "C", "C", "C", "C", "C", "C", "C", "C", "C", "C", "C", "C", "C", "C", "C", "C", "C", "C", "C", "C", "C", "C", "C", "C", "C", "C", "C", "C", "C", "C", "C", "C", "C", "C", "C", "C", "C", "C", "C", "C", "C", "C", "C", "C", "C", "C", "C", "C", "C", "C", "C", "C", "C", "C", "C", "C", "C", "C", "C", "C", "C", "C", "C", "C", "C", "C", "C", "C", "C", "C", "C", "C", "H", "H", "H", "H", "H", "H", "Bi", "Bi", "Bi", "Bi", "Bi", "Bi", "Bi", "Bi", "Bi"], "cartesian_positions_angstrom": [[-5.037, -5.12, -14.426], [-5.058, -0.124, -13.348], [-2.54, -1.872, -12.676], [-3.791, -6.299, -9.83], [-6.279, -6.298, -9.831], [-6.279, -3.778, -9.83], [-3.791, -3.779, -9.83], [-1.239, -1.263, -9.824], [-3.797, -1.263, -9.826], [-4.225, -6.298, -8.827], [-5.846, -3.783, -8.827], [-5.843, -6.297, -8.828], [-0.809, -1.262, -8.82], [-4.224, -3.782, -8.827], [-4.228, -1.262, -8.823], [-1.166, -2.523, -8.015], [-1.166, -0.0, -8.016], [-3.87, -2.521, -8.017], [-3.87, -0.002, -8.017], [-6.201, -5.041, -8.016], [-3.87, -5.04, -8.014], [-2.518, -2.522, -7.205], [-2.518, -0.001, -7.205], [-5.036, -5.04, -7.03], [-2.518, -5.039, -7.201], [-5.035, -2.52, -7.026], [0.0, -0.001, -7.026], [-2.518, -1.262, -6.284], [-2.519, -3.778, -6.278], [-5.035, -6.295, -6.177], [-2.517, -6.298, -6.278], [-5.037, -3.78, -6.178], [-5.035, -1.261, -6.178], [-1.272, -1.261, -5.341], [-3.763, -6.295, -5.338], [-6.308, -3.779, -5.338], [-3.766, -3.779, -5.338], [-3.764, -1.261, -5.34], [-6.307, -6.295, -5.337], [-1.273, -2.519, -4.45], [-1.273, -0.003, -4.451], [-3.763, -5.038, -4.449], [-3.762, -2.519, -4.45], [-6.308, -5.037, -4.449], [-3.762, -0.002, -4.45], [-5.036, -5.036, -3.561], [-5.036, -2.518, -3.561], [-2.518, -5.036, -3.561], [-2.518, -2.518, -3.561], [-2.518, 0.0, -3.561], [0.0, 0.0, -3.561], [-5.036, -3.777, -2.67], [-5.036, -1.259, -2.67], [-2.518, -3.777, -2.67], [-2.518, -1.259, -2.67], [-5.036, -6.294, -2.67], [-2.518, -6.294, -2.67], [-3.777, -6.294, -1.78], [-3.777, -3.777, -1.78], [-6.294, -6.294, -1.78], [-6.294, -3.777, -1.78], [-1.259, -1.259, -1.78], [-3.777, -1.259, -1.78], [-3.777, -5.036, -0.89], [-3.777, -2.518, -0.89], [-6.294, -5.036, -0.89], [-1.259, -2.518, -0.89], [-1.259, 0.0, -0.89], [-3.777, 0.0, -0.89], [-2.518, -7.553, 0.0], [-2.518, -5.036, 0.0], [-5.036, -7.553, 0.0], [-5.036, -5.036, 0.0], [-5.036, -2.518, 0.0], [-2.518, -2.518, 0.0], [-2.518, -6.294, 0.89], [-2.518, -3.777, 0.89], [-5.036, -6.294, 0.89], [-5.036, -3.777, 0.89], [-5.036, -1.259, 0.89], [-2.518, -1.259, 0.89], [-3.777, -1.259, 1.78], [-6.294, -6.294, 1.78], [-1.259, -1.259, 1.78], [-3.777, -6.294, 1.78], [-3.777, -3.777, 1.78], [-1.259, -3.777, 1.78], [-6.294, -7.553, 2.67], [-6.294, -5.036, 2.67], [-3.777, -7.553, 2.67], [-3.777, -5.036, 2.67], [-3.777, -2.518, 2.67], [-1.259, -2.518, 2.67], [-2.518, -2.518, 3.561], [-5.036, -7.553, 3.561], [-5.036, -2.518, 3.561], [-2.518, -7.553, 3.561], [-2.518, -5.036, 3.561], [-5.036, -5.036, 3.561], [-2.516, -1.26, 4.444], [-2.517, -3.777, 4.444], [-5.034, -1.258, 4.455], [-5.034, -6.294, 4.454], [-5.036, -3.778, 4.454], [-2.515, -6.296, 4.445], [-3.76, -1.258, 5.338], [-1.272, -1.26, 5.338], [-6.305, -6.296, 5.339], [-3.762, -6.294, 5.336], [-1.273, -3.776, 5.339], [-3.762, -3.777, 5.338], [-6.311, -5.036, 6.225], [-3.759, -2.518, 6.225], [-3.761, -5.036, 6.226], [-1.271, -2.518, 6.227], [-3.762, 0.001, 6.227], [-1.274, -0.002, 6.226], [-5.036, -0.0, 7.062], [-5.032, -2.517, 7.063], [-2.518, -5.035, 7.168], [-5.036, -5.035, 7.064], [-2.516, -2.518, 7.169], [-5.034, -7.551, 7.065], [-2.518, -6.292, 8.094], [-5.035, -1.258, 7.916], [-5.034, -3.777, 7.915], [-2.52, -3.776, 8.094], [-2.516, -1.259, 8.093], [-5.034, -6.292, 7.916], [-6.199, -6.293, 8.904], [-3.872, -6.291, 8.906], [-3.873, -3.774, 8.906], [-1.166, -1.259, 8.905], [-1.164, -3.777, 8.902], [-3.868, -1.255, 8.904], [-4.227, -5.033, 9.717], [-5.847, -2.519, 9.714], [-0.808, -0.001, 9.714], [-0.809, -5.034, 9.713], [-5.842, -7.555, 9.712], [-4.227, -2.514, 9.712], [-6.273, -7.553, 10.716], [-3.802, -7.548, 10.716], [-1.249, -2.515, 10.715], [-3.792, -5.034, 10.719], [-6.28, -5.036, 10.714], [-3.794, -2.512, 10.715], [-2.473, -6.808, 13.609], [-2.464, -1.011, 14.292], [-5.028, -3.569, 15.359], [-2.513, -5.263, 16.198], [-4.975, -7.838, 17.233], [-5.013, -2.047, 17.975], [-2.027, -4.281, 19.672], [-4.591, -6.039, 20.386], [-4.533, -1.068, 21.453], [-7.559, -12.661, -14.446], [-7.591, -7.665, -13.369], [-5.074, -9.421, -12.732], [-6.273, -13.849, -9.832], [-8.83, -13.849, -9.832], [-8.831, -11.329, -9.83], [-6.273, -11.33, -9.831], [-3.793, -8.816, -9.827], [-6.276, -8.814, -9.826], [-5.844, -13.846, -8.827], [-9.261, -11.331, -8.826], [-9.259, -13.846, -8.827], [-4.227, -8.815, -8.824], [-5.842, -11.333, -8.827], [-5.84, -8.816, -8.824], [-3.868, -10.073, -8.016], [-3.87, -7.556, -8.015], [-6.197, -10.075, -8.017], [-6.197, -7.556, -8.017], [-8.905, -12.588, -8.015], [-6.2, -12.588, -8.015], [-5.033, -10.072, -7.029], [-5.034, -7.556, -7.027], [-7.553, -12.59, -7.202], [-5.035, -12.586, -7.03], [-7.55, -10.075, -7.206], [-2.515, -7.555, -7.205], [-5.034, -8.815, -6.177], [-5.034, -11.332, -6.177], [-7.553, -13.85, -6.279], [-5.036, -13.847, -6.178], [-7.551, -11.331, -6.278], [-7.552, -8.815, -6.279], [-3.763, -8.814, -5.338], [-6.306, -13.848, -5.338], [-8.797, -11.333, -5.338], [-6.306, -11.333, -5.337], [-6.306, -8.814, -5.34], [-8.8, -13.848, -5.339], [-3.765, -10.074, -4.449], [-3.765, -7.554, -4.449], [-6.308, -12.591, -4.449], [-6.306, -10.073, -4.449], [-8.798, -12.591, -4.449], [-6.306, -7.555, -4.449], [-7.553, -12.589, -3.561], [-7.553, -10.071, -3.561], [-5.035, -12.589, -3.561], [-5.035, -10.071, -3.561], [-5.035, -7.553, -3.561], [-2.518, -7.553, -3.561], [-7.553, -11.33, -2.67], [-7.553, -8.812, -2.67], [-5.035, -11.33, -2.67], [-5.035, -8.812, -2.67], [-7.553, -13.848, -2.67], [-5.035, -13.848, -2.67], [-6.294, -13.848, -1.78], [-6.294, -11.33, -1.78], [-8.812, -13.848, -1.78], [-8.812, -11.33, -1.78], [-3.777, -8.812, -1.78], [-6.294, -8.812, -1.78], [-6.294, -12.589, -0.89], [-6.294, -10.071, -0.89], [-8.812, -12.589, -0.89], [-3.777, -10.071, -0.89], [-3.777, -7.553, -0.89], [-6.294, -7.553, -0.89], [-5.035, -15.106, 0.0], [-5.035, -12.589, 0.0], [-7.553, -15.106, 0.0], [-7.553, -12.589, 0.0], [-7.553, -10.071, 0.0], [-5.035, -10.071, 0.0], [-5.035, -13.848, 0.89], [-5.035, -11.33, 0.89], [-7.553, -13.848, 0.89], [-7.553, -11.33, 0.89], [-7.553, -8.812, 0.89], [-5.035, -8.812, 0.89], [-6.294, -8.812, 1.78], [-8.812, -13.848, 1.78], [-3.777, -8.812, 1.78], [-6.294, -13.848, 1.78], [-6.294, -11.33, 1.78], [-3.777, -11.33, 1.78], [-8.812, -15.106, 2.67], [-8.812, -12.589, 2.67], [-6.294, -15.106, 2.67], [-6.294, -12.589, 2.67], [-6.294, -10.071, 2.67], [-3.777, -10.071, 2.67], [-5.035, -10.071, 3.561], [-7.553, -15.106, 3.561], [-7.553, -10.071, 3.561], [-5.035, -15.106, 3.561], [-5.035, -12.589, 3.561], [-7.553, -12.589, 3.561], [-5.035, -8.812, 4.454], [-5.034, -11.329, 4.455], [-7.553, -8.811, 4.444], [-7.552, -13.847, 4.444], [-7.552, -11.33, 4.443], [-5.036, -13.848, 4.455], [-6.308, -8.812, 5.337], [-3.763, -8.811, 5.337], [-8.797, -13.848, 5.336], [-6.308, -13.848, 5.339], [-3.761, -11.331, 5.338], [-6.308, -11.328, 5.338], [-8.795, -12.59, 6.225], [-6.311, -10.07, 6.226], [-6.308, -12.588, 6.225], [-3.76, -10.071, 6.225], [-6.308, -7.555, 6.228], [-3.762, -7.552, 6.226], [-7.554, -7.552, 7.168], [-7.554, -10.071, 7.168], [-5.034, -12.59, 7.062], [-7.552, -12.588, 7.168], [-5.035, -10.072, 7.063], [-7.554, -15.106, 7.172], [-5.038, -13.849, 7.915], [-7.558, -8.813, 8.094], [-7.553, -11.33, 8.094], [-5.034, -11.329, 7.914], [-5.041, -8.812, 7.912], [-7.554, -13.846, 8.091], [-8.906, -13.849, 8.902], [-6.204, -13.851, 8.904], [-6.198, -11.33, 8.902], [-3.88, -8.814, 8.903], [-3.872, -11.334, 8.903], [-6.203, -8.812, 8.903], [-5.844, -12.59, 9.707], [-9.266, -10.076, 9.714], [-4.231, -7.552, 9.712], [-4.226, -12.591, 9.713], [-9.262, -15.105, 9.713], [-5.849, -10.071, 9.714], [-8.829, -15.106, 10.716], [-6.28, -15.106, 10.715], [-3.803, -10.076, 10.718], [-6.276, -12.591, 10.71], [-8.832, -12.592, 10.716], [-6.28, -10.07, 10.718], [-4.983, -14.367, 13.633], [-4.99, -8.561, 14.269], [-7.55, -11.136, 15.345], [-5.035, -12.814, 16.21], [-7.482, -15.389, 17.254], [-7.539, -9.601, 17.948], [-4.542, -11.839, 19.666], [-7.104, -13.589, 20.402], [-7.055, -8.621, 21.408]]}, "structure_relaxed_in_r2scan": {"lattice_angstrom": [[-5.035, 0.0, 0.0], [-5.035, -15.106, 0.0], [3.224, 2.525, 36.698]], "species": ["Bi", "Bi", "Bi", "H", "H", "H", "H", "H", "H", "C", "C", "C", "C", "C", "C", "C", "C", "C", "C", "C", "C", "C", "C", "C", "C", "C", "C", "C", "C", "C", "C", "C", "C", "C", "C", "C", "C", "C", "C", "C", "C", "C", "C", "C", "C", "C", "C", "C", "C", "C", "C", "C", "C", "C", "C", "C", "C", "C", "C", "C", "C", "C", "C", "C", "C", "C", "C", "C", "C", "C", "C", "C", "C", "C", "C", "C", "C", "C", "C", "C", "C", "C", "C", "C", "C", "C", "C", "C", "C", "C", "C", "C", "C", "C", "C", "C", "C", "C", "C", "C", "C", "C", "C", "C", "C", "C", "C", "C", "C", "C", "C", "C", "C", "C", "C", "C", "C", "C", "C", "C", "C", "C", "C", "C", "C", "C", "C", "C", "C", "C", "C", "C", "C", "C", "C", "C", "C", "C", "C", "C", "C", "H", "H", "H", "H", "H", "H", "Bi", "Bi", "Bi", "Bi", "Bi", "Bi", "Bi", "Bi", "Bi", "Bi", "Bi", "Bi", "H", "H", "H", "H", "H", "H", "C", "C", "C", "C", "C", "C", "C", "C", "C", "C", "C", "C", "C", "C", "C", "C", "C", "C", "C", "C", "C", "C", "C", "C", "C", "C", "C", "C", "C", "C", "C", "C", "C", "C", "C", "C", "C", "C", "C", "C", "C", "C", "C", "C", "C", "C", "C", "C", "C", "C", "C", "C", "C", "C", "C", "C", "C", "C", "C", "C", "C", "C", "C", "C", "C", "C", "C", "C", "C", "C", "C", "C", "C", "C", "C", "C", "C", "C", "C", "C", "C", "C", "C", "C", "C", "C", "C", "C", "C", "C", "C", "C", "C", "C", "C", "C", "C", "C", "C", "C", "C", "C", "C", "C", "C", "C", "C", "C", "C", "C", "C", "C", "C", "C", "C", "C", "C", "C", "C", "C", "C", "C", "C", "C", "C", "C", "C", "C", "C", "C", "C", "C", "H", "H", "H", "H", "H", "H", "Bi", "Bi", "Bi", "Bi", "Bi", "Bi", "Bi", "Bi", "Bi"], "cartesian_positions_angstrom": [[-5.082, -5.091, -14.411], [-4.954, -0.175, -13.459], [-2.507, -1.963, -12.726], [-3.796, -6.293, -9.842], [-6.273, -6.293, -9.84], [-6.275, -3.773, -9.841], [-3.797, -3.772, -9.842], [-1.236, -1.258, -9.841], [-3.799, -1.259, -9.842], [-4.224, -6.293, -8.835], [-5.847, -3.775, -8.835], [-5.846, -6.293, -8.833], [-0.811, -1.259, -8.833], [-4.225, -3.775, -8.835], [-4.226, -1.259, -8.834], [-1.169, -2.517, -8.023], [-1.17, -0.002, -8.022], [-3.868, -2.517, -8.023], [-3.869, -0.001, -8.023], [-6.204, -5.034, -8.024], [-3.868, -5.034, -8.025], [-2.519, -2.517, -7.215], [-2.519, 0.0, -7.215], [-5.036, -5.035, -7.031], [-2.519, -5.035, -7.215], [-5.037, -2.518, -7.03], [-0.002, -0.0, -7.03], [-2.519, -1.259, -6.288], [-2.518, -3.776, -6.288], [-5.036, -6.294, -6.179], [-2.519, -6.294, -6.288], [-5.036, -3.776, -6.179], [-5.036, -1.259, -6.179], [-1.273, -1.258, -5.342], [-3.764, -6.294, -5.341], [-6.308, -3.776, -5.341], [-3.764, -3.775, -5.341], [-3.764, -1.258, -5.342], [-6.308, -6.294, -5.342], [-1.273, -2.516, -4.451], [-1.273, 0.0, -4.451], [-3.763, -5.035, -4.451], [-3.763, -2.516, -4.451], [-6.308, -5.036, -4.451], [-3.763, -0.0, -4.451], [-5.036, -5.036, -3.561], [-5.036, -2.518, -3.561], [-2.518, -5.036, -3.561], [-2.518, -2.518, -3.561], [-2.518, 0.0, -3.561], [0.0, 0.0, -3.561], [-5.036, -3.777, -2.67], [-5.036, -1.259, -2.67], [-2.518, -3.777, -2.67], [-2.518, -1.259, -2.67], [-5.036, -6.294, -2.67], [-2.518, -6.294, -2.67], [-3.777, -6.294, -1.78], [-3.777, -3.777, -1.78], [-6.294, -6.294, -1.78], [-6.294, -3.777, -1.78], [-1.259, -1.259, -1.78], [-3.777, -1.259, -1.78], [-3.777, -5.036, -0.89], [-3.777, -2.518, -0.89], [-6.294, -5.036, -0.89], [-1.259, -2.518, -0.89], [-1.259, 0.0, -0.89], [-3.777, 0.0, -0.89], [-2.518, -7.553, 0.0], [-2.518, -5.036, 0.0], [-5.036, -7.553, 0.0], [-5.036, -5.036, 0.0], [-5.036, -2.518, 0.0], [-2.518, -2.518, 0.0], [-2.518, -6.294, 0.89], [-2.518, -3.777, 0.89], [-5.036, -6.294, 0.89], [-5.036, -3.777, 0.89], [-5.036, -1.259, 0.89], [-2.518, -1.259, 0.89], [-3.777, -1.259, 1.78], [-6.294, -6.294, 1.78], [-1.259, -1.259, 1.78], [-3.777, -6.294, 1.78], [-3.777, -3.777, 1.78], [-1.259, -3.777, 1.78], [-6.294, -7.553, 2.67], [-6.294, -5.036, 2.67], [-3.777, -7.553, 2.67], [-3.777, -5.036, 2.67], [-3.777, -2.518, 2.67], [-1.259, -2.518, 2.67], [-2.518, -2.518, 3.561], [-5.036, -7.553, 3.561], [-5.036, -2.518, 3.561], [-2.518, -7.553, 3.561], [-2.518, -5.036, 3.561], [-5.036, -5.036, 3.561], [-2.518, -1.259, 4.445], [-2.519, -3.777, 4.445], [-5.036, -1.259, 4.456], [-5.036, -6.294, 4.457], [-5.037, -3.777, 4.456], [-2.518, -6.294, 4.445], [-3.762, -1.26, 5.341], [-1.275, -1.26, 5.341], [-6.31, -6.295, 5.341], [-3.761, -6.295, 5.341], [-1.275, -3.776, 5.341], [-3.763, -3.776, 5.341], [-6.31, -5.036, 6.23], [-3.764, -2.519, 6.232], [-3.763, -5.036, 6.23], [-1.274, -2.518, 6.232], [-3.764, -0.001, 6.23], [-1.274, -0.001, 6.23], [-5.036, -0.001, 7.068], [-5.037, -2.519, 7.07], [-2.519, -5.036, 7.178], [-5.037, -5.035, 7.067], [-2.519, -2.518, 7.178], [-5.036, -7.554, 7.069], [-2.519, -6.295, 8.105], [-5.036, -1.26, 7.92], [-5.037, -3.778, 7.921], [-2.518, -3.777, 8.105], [-2.518, -1.259, 8.105], [-5.036, -6.294, 7.919], [-6.204, -6.294, 8.912], [-3.868, -6.294, 8.912], [-3.868, -3.777, 8.912], [-1.169, -1.259, 8.912], [-1.169, -3.778, 8.914], [-3.868, -1.259, 8.913], [-4.226, -5.035, 9.723], [-5.847, -2.518, 9.723], [-0.813, -0.001, 9.722], [-0.812, -5.037, 9.723], [-5.847, -7.554, 9.72], [-4.225, -2.518, 9.723], [-6.273, -7.553, 10.728], [-3.799, -7.552, 10.727], [-1.239, -2.517, 10.73], [-3.798, -5.037, 10.73], [-6.275, -5.039, 10.73], [-3.799, -2.516, 10.73], [-2.586, -6.769, 13.633], [-2.658, -1.013, 14.36], [-5.087, -3.682, 15.33], [-2.708, -5.359, 16.275], [-4.842, -7.798, 17.279], [-5.031, -2.124, 17.901], [-1.915, -4.13, 19.726], [-4.628, -6.015, 20.319], [-4.218, -0.88, 21.347], [-7.596, -12.628, -14.424], [-7.468, -7.73, -13.468], [-5.027, -9.529, -12.764], [-6.274, -13.849, -9.838], [-8.833, -13.848, -9.839], [-8.833, -11.328, -9.839], [-6.272, -11.327, -9.836], [-3.797, -8.81, -9.838], [-6.276, -8.809, -9.837], [-5.848, -13.849, -8.832], [-9.26, -11.328, -8.832], [-9.261, -13.848, -8.833], [-4.225, -8.81, -8.831], [-5.846, -11.329, -8.829], [-5.847, -8.809, -8.83], [-3.868, -10.069, -8.022], [-3.868, -7.551, -8.022], [-6.204, -10.069, -8.021], [-6.204, -7.551, -8.021], [-8.904, -12.589, -8.024], [-6.204, -12.589, -8.022], [-5.036, -10.07, -7.029], [-5.036, -7.553, -7.029], [-7.554, -12.589, -7.215], [-5.036, -12.588, -7.03], [-7.554, -10.069, -7.214], [-2.519, -7.552, -7.214], [-5.037, -8.812, -6.178], [-5.036, -11.329, -6.178], [-7.554, -13.847, -6.288], [-5.036, -13.847, -6.18], [-7.554, -11.329, -6.288], [-7.554, -8.81, -6.286], [-3.764, -8.811, -5.341], [-6.308, -13.847, -5.342], [-8.798, -11.328, -5.341], [-6.309, -11.328, -5.341], [-6.309, -8.811, -5.341], [-8.799, -13.847, -5.341], [-3.763, -10.069, -4.451], [-3.763, -7.553, -4.451], [-6.308, -12.588, -4.451], [-6.308, -10.069, -4.45], [-8.798, -12.588, -4.451], [-6.308, -7.553, -4.451], [-7.553, -12.589, -3.561], [-7.553, -10.071, -3.561], [-5.035, -12.589, -3.561], [-5.035, -10.071, -3.561], [-5.035, -7.553, -3.561], [-2.518, -7.553, -3.561], [-7.553, -11.33, -2.67], [-7.553, -8.812, -2.67], [-5.035, -11.33, -2.67], [-5.035, -8.812, -2.67], [-7.553, -13.848, -2.67], [-5.035, -13.848, -2.67], [-6.294, -13.848, -1.78], [-6.294, -11.33, -1.78], [-8.812, -13.848, -1.78], [-8.812, -11.33, -1.78], [-3.777, -8.812, -1.78], [-6.294, -8.812, -1.78], [-6.294, -12.589, -0.89], [-6.294, -10.071, -0.89], [-8.812, -12.589, -0.89], [-3.777, -10.071, -0.89], [-3.777, -7.553, -0.89], [-6.294, -7.553, -0.89], [-5.035, -15.106, 0.0], [-5.035, -12.589, 0.0], [-7.553, -15.106, 0.0], [-7.553, -12.589, 0.0], [-7.553, -10.071, 0.0], [-5.035, -10.071, 0.0], [-5.035, -13.848, 0.89], [-5.035, -11.33, 0.89], [-7.553, -13.848, 0.89], [-7.553, -11.33, 0.89], [-7.553, -8.812, 0.89], [-5.035, -8.812, 0.89], [-6.294, -8.812, 1.78], [-8.812, -13.848, 1.78], [-3.777, -8.812, 1.78], [-6.294, -13.848, 1.78], [-6.294, -11.33, 1.78], [-3.777, -11.33, 1.78], [-8.812, -15.106, 2.67], [-8.812, -12.589, 2.67], [-6.294, -15.106, 2.67], [-6.294, -12.589, 2.67], [-6.294, -10.071, 2.67], [-3.777, -10.071, 2.67], [-5.035, -10.071, 3.561], [-7.553, -15.106, 3.561], [-7.553, -10.071, 3.561], [-5.035, -15.106, 3.561], [-5.035, -12.589, 3.561], [-7.553, -12.589, 3.561], [-5.036, -8.812, 4.457], [-5.035, -11.33, 4.456], [-7.554, -8.812, 4.445], [-7.554, -13.848, 4.446], [-7.553, -11.33, 4.445], [-5.036, -13.848, 4.457], [-6.311, -8.812, 5.341], [-3.762, -8.811, 5.342], [-8.798, -13.847, 5.342], [-6.31, -13.847, 5.342], [-3.761, -11.33, 5.34], [-6.31, -11.331, 5.341], [-8.798, -12.588, 6.231], [-6.31, -10.072, 6.23], [-6.308, -12.588, 6.232], [-3.763, -10.072, 6.23], [-6.309, -7.554, 6.232], [-3.762, -7.553, 6.232], [-7.554, -7.553, 7.178], [-7.554, -10.07, 7.178], [-5.036, -12.589, 7.07], [-7.554, -12.589, 7.178], [-5.037, -10.072, 7.067], [-7.555, -15.107, 7.176], [-5.036, -13.848, 7.919], [-7.554, -8.812, 8.104], [-7.553, -11.329, 8.105], [-5.036, -11.33, 7.92], [-5.037, -8.814, 7.919], [-7.554, -13.848, 8.104], [-8.904, -13.85, 8.912], [-6.204, -13.849, 8.912], [-6.204, -11.33, 8.914], [-3.869, -8.812, 8.911], [-3.868, -11.329, 8.913], [-6.205, -8.813, 8.912], [-5.847, -12.59, 9.723], [-9.262, -10.07, 9.722], [-4.226, -7.553, 9.72], [-4.226, -12.59, 9.72], [-9.262, -15.107, 9.723], [-5.848, -10.07, 9.724], [-8.835, -15.108, 10.73], [-6.277, -15.108, 10.729], [-3.8, -10.069, 10.729], [-6.275, -12.59, 10.729], [-8.836, -12.592, 10.728], [-6.275, -10.069, 10.731], [-5.111, -14.321, 13.647], [-5.162, -8.558, 14.351], [-7.621, -11.254, 15.317], [-5.238, -12.91, 16.286], [-7.361, -15.355, 17.288], [-7.552, -9.681, 17.88], [-4.43, -11.69, 19.726], [-7.145, -13.576, 20.328], [-6.735, -8.436, 21.306]]}}], "notes_on_the_results": {"notes": ["at hole barriers under 0.59 eV the Fermi level is inside r²SCAN's own valence band, whose holes may hold the barrier up", "in cell 1 the thin contact has sheared, changed its structure or lost its order, as most atoms in its middle have left its crystal's sites, and the interface energy includes what that gained"]}, "run_times": ["structure search with the learned potential PET-MAD (156 atoms): 1,383 s on 16 vCPUs (Intel Xeon).", "r²SCAN relaxation in our DFT code (156 atoms): 439 s on 16 vCPUs (Intel Xeon).", "relaxation with the learned potential PET-MAD (312 atoms): 30 s on 16 vCPUs (Intel Xeon).", "r²SCAN relaxation in our DFT code (312 atoms): 526 s on 16 vCPUs (Intel Xeon).", "r²SCAN single point in our DFT code (312 atoms): 246 s on 16 vCPUs (Intel Xeon)."]}